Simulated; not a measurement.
{"formula": "C3H4N4", "space_group": "P2_1/c", "property": "refractive index and optical absorption", "method": {"name": "r²SCAN+rVV10 by independent particles, moved to HSE06's gap, without excitons, local fields, phonons or spin–orbit coupling", "program": "dft", "known_error": "In our tests on three crystals of molecules or rare-gas atoms the refractive index was 6 to 9% too high, partly because their relaxed cells are denser than the measured ones."}, "notes": ["Local fields, which are strong in a molecule or a molecular ion, would lower the index most along its bonds, and can halve the birefringence.", "The onsets rest on HSE06's gap, which is too narrow in such crystals, and leave out excitons, which lower a real edge and so take back much of that error, or reverse it. In our two tests, that gap lay 0.3 and 0.4 eV above the measured edge of absorption.", "Coordinates of k are in the reciprocal axes of the conventional cell.", "The remaining notes are on the crystal's structure and ground state.", "In a crystal of molecules, the gap in r²SCAN+rVV10 was typically 35 to 45% narrower than by G₀W₀ in our tests."], "structure": {"cell": {"a": 5.036, "b": 13.555, "c": 7.064, "beta": 123.6}, "sites": [["C", "4e", -0.0239, 0.1817, 0.1809], ["C", "4e", 0.1492, 0.0989, 0.9914], ["C", "4e", 0.2607, 0.1566, 0.3848], ["H", "4e", 0.1154, 0.5788, 0.8509], ["H", "4e", 0.2012, 0.7265, 0.3175], ["H", "4e", 0.2679, 0.0214, 0.8017], ["H", "4e", 0.3154, 0.1773, 0.551], ["N", "4e", 0.0829, 0.6539, 0.5173], ["N", "4e", 0.1033, 0.0675, 0.7971], ["N", "4e", 0.4302, 0.0748, 0.1864], ["N", "4e", 0.4809, 0.1049, 0.381]], "relaxed_in": "r²SCAN+rVV10", "starting_structure": "a measured one from the Crystallography Open Database"}, "values": {"refractive_index_at_long_wavelengths": 1.8, "electronic_permittivity": 3.23, "refractive_index_at_589_nm": 1.85, "refractive_index_at_589_nm_by_polarisation": {"along b": 1.67, "nearly perpendicular to the bc plane": 1.84, "at 9° from c": 2.02}, "birefringence_at_long_wavelengths": 0.32, "birefringence_at_589_nm": 0.344, "abbe_number": 19, "onset_of_direct_absorption_at_1_per_μm_eV": 3.64, "onset_above_band_gap_eV": 0.11, "onset_of_direct_absorption_at_10_per_μm_eV": 3.99, "direct_absorption_at_589_nm_per_μm": 0, "efficiency_of_an_ideal_solar_cell_0.5_μm_thick_by_direct_absorption_percent": 0.8}, "ground_state": {"method": "r²SCAN+rVV10", "program": "dft", "energy_above_hull_meV_per_atom": 246, "magnetic_order": "none"}, "notes_on_the_results": {"notes": ["Every transition is moved up by 1.19 eV, which makes the least direct gap 3.54 eV, as in HSE06. That is also its band gap.", "The transition across r²SCAN+rVV10's least direct gap, at the zone-boundary point k = (0.5, 0, 0), is weak: its Kane energy 2|p|²/m is 0.04 eV, as a mean over polarisations. The first transition at that point whose mean Kane energy is 1 eV or more lies 1.96 eV higher.", "Some polarisation reaches 1 per μm at 3.58 eV, and at 3.96 eV all of them do, a spread of 0.38 eV. The first polarisation lies along b and the last nearly perpendicular to the ab plane, 90° apart.", "Up to 11 eV, the mean ε₂, smoothed by 0.1 eV, has peaks of 2.6 at 4.4 eV, 5.2 at 6.1 eV and 3.1 at 7.6 eV.", "The remaining notes are on the crystal's structure and ground state.", "Its volume ends 9% smaller than in the measured structure from which it began. The calculation leaves out thermal and zero-point expansion."]}, "run_times": {"this_property": ["HSE06 single point with band energies (44 atoms, 24 k-points, bands at 4 k-points): 39 s on 16 vCPUs (Intel Xeon).", "r²SCAN+rVV10 single point with independent-particle optics (44 atoms, 40 k-points, 20-point k-mesh for the optics, 174 bands, k·p interpolation between the k-points): 45 s on 16 vCPUs (Intel Xeon).", "r²SCAN+rVV10 single point with independent-particle optics (44 atoms, 40 k-points, 1 k-point for the optics, 57 empty bands): 28 s on 16 vCPUs (Intel Xeon).", "Together these used 30 vCPU-minutes."]}}